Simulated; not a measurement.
{"formula": "Ag2InAlSe4", "space_group": "I-4", "property": "point defect", "of": {"defect": "Al on In's site"}, "method": {"name": "HSE06 supercell at one k-point, with the atoms held where r²SCAN+rVV10 left them after a search in PBEsol, and corrected for its size", "program": "VASP 6.6.1, with our DFT code for the band gap and the permittivities, and pydefect 0.10.1 for the correction", "known_error": "This sort of defect wasn't checked systematically, but donors' levels deeper than 0.1 eV were 0.3 eV from measured ones on average, and anion vacancies' 0.5 eV."}, "notes": ["Charges from +2 to −2 were calculated, in a supercell of 48 atoms whose images lie 11.1 Å apart. There, at one mean-value k-point, away from Γ, VASP relaxed twelve defect structures with PBEsol, and then, with r²SCAN+rVV10, the best at each charge that the defect held. A relaxation stops, often at its first step in the second functional, once it is predicted to gain under 4 meV more in the first or 8 meV in the second, and that gain is counted. One that runs out of steps may have up to 50 meV left. The size correction (after Kumagai and Oba) uses a static permittivity of 9.6 to 9.7 by axis.", "VASP then ran HSE06 on one of the defect's structures and on the perfect cell, with the atoms held. Those are the states that were stable in r²SCAN or might become so, and the hybrid hasn't tested any other charge. The valence-band top is the perfect cell's highest level, moved by r²SCAN's step from its k-point to the true top, and the gap of 1.6 eV is HSE06's by our DFT code.", "An electron that might trap itself beside it wasn't sought. Only the nearest neighbours are listed, so longer bonds may be left out.", "The remaining notes are on the crystal's structure and ground state.", "r²SCAN+rVV10 puts Cu's and Ag's filled d levels too high, so such a compound's gap is typically 0.6 to 1.1 eV too narrow, and can close."], "structure": {"cell": {"a": 6.051, "c": 11.316}, "sites": [["Ag", "2a", 0, 0, 0], ["Ag", "2c", 0, 0.5, 0.25], ["In", "2b", 0, 0, 0.5], ["Al", "2d", 0, 0.5, 0.75], ["Se", "8g", 0.2292, 0.2652, 0.632]], "relaxed_in": "r²SCAN+rVV10", "starting_structure": "a calculated one from the Materials Project"}, "values": {"host_band_gap_eV": 1.61, "stable_charges": [0], "transition_levels": []}, "ground_state": {"method": "r²SCAN+rVV10", "program": "our DFT code", "energy_above_hull_meV_per_atom": 1, "magnetic_order": "none"}, "notes_on_the_results": {"notes": ["The defect is neutral at every Fermi level, with no level found in the gap. No positive state was found to be stable in the gap. No negative state was found to be stable in the gap.", "Counting from the valence-band top, the study from r²SCAN+rVV10's energies, in the same gap, has no level in the gap.", "At a charge of 0, it has 4 Se at 2.41 Å, where In had 4 Se at 2.59 Å."]}, "run_times": {"this_property": ["Our DFT code, r²SCAN single point, 2 runs (8 atoms): 12 s (200 k-points) and 14 s (4×4×4 k-mesh) on 4 vCPUs.", "Our DFT code, r²SCAN single point with band energies, 3 runs (8 atoms): from 7 s (5×5×5 k-mesh, bands at 4 k-points) to 13 s (4×4×4 k-mesh, bands at 3 k-points) on 4 vCPUs, summing to 31 s.", "Our DFT code, HSE06 single point with band energies (8 atoms, 75 k-points, bands at 2 k-points): 43 s on 16 vCPUs (AMD EPYC).", "Our DFT code, r²SCAN DFPT Γ-point phonons, permittivity and Born charges with their ground state (8 atoms, 5×5×5 k-mesh, 8×8×8 k-mesh for the density and further k-points of its own for the field's response): 3.4 min on 4 vCPUs (AMD EPYC).", "pydefect, finite-size charge corrections, 11 runs: 2 s each on 4 vCPUs, summing to 22 s.", "Its runs, timed or not, include those on the perfect crystal, and the semilocal search for the defect's structures."]}}